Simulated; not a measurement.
{"formula": "Cu10Te4S13", "space_group": "Cm", "property": "point defect", "of": {"defect": "S vacancy", "site": ["S", "4b", 0.3693, 0.3747, 0.5203]}, "method": {"name": "DD-RSH-CAM supercell at one k-point, with the atoms held where r²SCAN left them after a search in PBEsol, and corrected for its size", "program": "VASP 6.6.1, with our DFT code for the band gap and the permittivities, and pydefect 0.10.1 for the correction", "known_error": "Seven anion vacancies' levels were 0.2 eV from measured ones on average."}, "notes": ["The remaining notes are on the crystal's structure and ground state.", "r²SCAN puts Cu's and Ag's filled d levels too high, so such a compound's gap is typically 0.6 to 1.1 eV too narrow, and can close."], "caution": "Some of these results are doubtful; see the notes after them.", "structure": {"cell": {"a": 10.142, "b": 14.619, "c": 8.914, "beta": 124.49}, "sites": [["Cu", "2a", 0, 0, 0], ["Cu", "2a", 0.4311, 0, 0.9897], ["Cu", "4b", 0.0952, 0.3742, 0.7456], ["Cu", "4b", 0.2147, 0.2545, 0.4976], ["Cu", "4b", 0.3305, 0.1098, 0.2265], ["Cu", "4b", 0.3356, 0.3747, 0.2451], ["Te", "2a", 0.2112, 0, 0.5283], ["Te", "2a", 0.6991, 0, 0.4696], ["Te", "4b", 0.4698, 0.2646, 0.9831], ["S", "2a", 0.2286, 0, 0.02], ["S", "2a", 0.7419, 0, 0.7711], ["S", "2a", 0.9631, 0, 0.2229], ["S", "4b", 0.0781, 0.3867, 0.9921], ["S", "4b", 0.1995, 0.2363, 0.7438], ["S", "4b", 0.3419, 0.1263, 0.4807], ["S", "4b", 0.3693, 0.3747, 0.5203], ["S", "4b", 0.453, 0.2401, 0.2453]], "relaxed_in": "r²SCAN", "starting_structure": "a calculated one from the Open Quantum Materials Database"}, "values": {"host_band_gap_eV": 1.48, "stable_charges": [0], "further_charges_may_be_stable": true, "transition_levels": []}, "ground_state": {"method": "r²SCAN", "program": "our DFT code", "energy_above_hull_meV_per_atom": 19, "magnetic_order": "none"}, "notes_on_the_results": {"notes": ["Charges from +2 to 0 were calculated, in a supercell of 54 atoms whose images lie 10.1 Å apart. There, at one mean-value k-point, away from Γ, VASP relaxed eight defect structures with PBEsol, and then, with r²SCAN, the best at each charge that the defect held. A relaxation stops, often at its first step in the second functional, once it is predicted to gain under 4 meV more in the first or 8 meV in the second, and that gain is counted. One that runs out of steps may have up to 50 meV left. The size correction (after Kumagai and Oba) uses a static permittivity of 12.5 to 13.7 by axis. Of three sites it is on the one that is lowest at a charge of +2, by 0.21 and 0.65 eV in PBEsol. Its other charges were started only there, and on another site its levels may differ. Of the eight sites that S has, only three were calculated.", "VASP then ran DD-RSH-CAM on one of the defect's structures and on the perfect cell, with the atoms held. Those are the states that were stable in r²SCAN or might become so, and the hybrid hasn't tested any other charge. The valence-band top is the perfect cell's highest level, moved by r²SCAN's step from its k-point to the true top, and the gap of 1.5 eV is DD-RSH-CAM's by our DFT code. These values leave out spin–orbit coupling, which narrows the ground state's gap by 0.02 eV. DD-RSH-CAM's share of exact exchange falls from 100% at short range to 8% at long range, which is the inverse of the crystal's electronic permittivity, and is half way between at 0.4 Å. In our tests DD-RSH-CAM gives Cu₂O its measured gap, but makes those of CuCl, CuBr and CuI 0.5 to 0.8 eV too wide.", "The defect is neutral at every Fermi level, with no level found in the gap. No positive state was found to be stable in the gap. No negative state was found to be stable in the gap.", "Counting from the valence-band top, the study from r²SCAN's energies, in HSE06's gap of 1.2 eV, has no level in the gap.", "At a charge of 0, its 2 nearest Cu (at first 2.28 Å away) move about 0.65 Å outwards, and its nearest Te (at first 2.38 Å away) moves about 0.35 Å inwards.", "At a charge of 0, DD-RSH-CAM leaves a force of 0.7 eV/Å, net of any in the perfect cell, on an atom, so that state might gain up to some tenths of an eV by relaxing.", "No run was made at a negative charge, since the search stops where PBEsol shows no level of the defect's own for more electrons, so such a state isn't ruled out."]}, "run_times": {"this_property": ["Our DFT code, r²SCAN DFPT permittivity and Born charges with their ground state (27 atoms, 45 k-points, 135-point k-mesh for the density and further k-points of its own for the field's response): 7.8 min on 16 vCPUs (AMD EPYC).", "Our DFT code, RPA@r²SCAN dielectric matrix at one q-point with its ground state (27 atoms, 1 k-point, 2,272 empty bands, 100 eV screening cutoff): 2.4 min on 16 vCPUs (Intel Xeon).", "Our DFT code, DD-RSH-CAM single point (27 atoms, 3×3×3 k-mesh): 7.6 min on 32 vCPUs (Intel Xeon).", "Our DFT code, DD-RSH-CAM's screened stand-in single point with band energies (27 atoms, 3×3×3 k-mesh, bands at 5 k-points): 7.3 min on 32 vCPUs (Intel Xeon).", "Our DFT code, HSE06 single point with band energies (27 atoms, 3×3×3 k-mesh, bands at 5 k-points): 6.3 min on 32 vCPUs (AMD EPYC).", "Our DFT code, r²SCAN single point with band energies (27 atoms, 32 k-points, bands at 4 k-points): 13 s on 16 vCPUs (AMD EPYC).", "Our DFT code, r²SCAN DFPT Γ-point phonons, permittivity and Born charges with their ground state (27 atoms, 45 k-points, 135-point k-mesh for the density and further k-points of its own for the field's response): 14 min on 16 vCPUs (AMD EPYC).", "pydefect, finite-size charge corrections, 5 runs: 2 s each on 4 vCPUs (Intel Xeon), summing to 10 s.", "Its runs, timed or not, include those on the perfect crystal, and the semilocal search for the defect's structures."]}}